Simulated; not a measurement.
{"formula": "Nb2PS10", "space_group": "P2_12_12", "property": "point defect", "of": {"defect": "O on S's site", "site": ["S", "4c", 0.1902, 0.7238, 0.0713]}, "method": {"name": "r²SCAN+rVV10 supercell at one k-point, searched from several starting structures in PBEsol, corrected for its size, and set against HSE06's band edges", "program": "VASP 6.6.1, with our DFT code for the band edges and the permittivity, and pydefect 0.10.1 for the correction", "known_error": "This sort of defect wasn't checked systematically, but donors' levels deeper than 0.1 eV were 0.4 eV from measured ones on average, and anion vacancies' 0.6 eV; formation energies were 0.5 eV off for Schottky and Frenkel pairs, nearly all in halides, and a like calculation of neutral oxygen vacancies was 0.8 eV off."}, "notes": ["Charges from +2 to −2 were calculated, in a supercell of 104 atoms whose images lie 14.4 Å apart. There, at one mean-value k-point, away from Γ, VASP relaxed 18 defect structures with PBEsol, and then, with r²SCAN+rVV10, the best at each charge that the defect held. A relaxation stops, often at its first step in the second functional, once it is predicted to gain under 4 meV more in the first or 8 meV in the second, and that gain is counted. One that runs out of steps may have up to 50 meV left. The size correction (after Kumagai and Oba) uses a static permittivity of 4.8 to 7.5 by axis. Of three sites it is on the one that is lowest at a charge of 0, by 0.04 and 1.22 eV in PBEsol. Its other charges were started only there, and on another site its levels may differ. Of the ten sites that S has, only three were calculated.", "An electron that might trap itself beside it wasn't sought. Only the nearest neighbours are listed, so longer bonds may be left out.", "The remaining notes are on the crystal's structure and ground state.", "The gap in r²SCAN+rVV10 is typically 20 to 30% too narrow, by our tests."], "structure": {"cell": {"a": 12.991, "b": 13.84, "c": 7.195}, "sites": [["Nb", "4c", 0.0827, 0.2457, 0.4394], ["Nb", "4c", 0.2093, 0.748, 0.4314], ["P", "4c", 0.0571, 0.6539, 0.1226], ["S", "4c", 0.0601, 0.6187, 0.3997], ["S", "4c", 0.0663, 0.8128, 0.6464], ["S", "4c", 0.0655, 0.8765, 0.3901], ["S", "4c", 0.0716, 0.5327, 0.9455], ["S", "4c", 0.0736, 0.2718, 0.0804], ["S", "4c", 0.1508, 0.357, 0.6815], ["S", "4c", 0.1704, 0.1074, 0.596], ["S", "4c", 0.1902, 0.7238, 0.0713], ["S", "4c", 0.2001, 0.3869, 0.4196], ["S", "4c", 0.2211, 0.1325, 0.3328]], "relaxed_in": "r²SCAN+rVV10", "starting_structure": "a measured one from the Crystallography Open Database"}, "values": {"host_band_gap_eV": 2.36, "stable_charges": [0, -2], "transition_levels": [{"charges": "0/-2", "above_valence_band_eV": 1.28, "below_conduction_band_eV": 1.07}], "formation_energy_with_fermi_level_at_valence_band_top_eV": {"0": 0.6, "-1": 1.99, "-2": 3.17}, "formation_energy_with_fermi_level_in_mid_gap_eV": 0.6, "growth_for_these_energies": {"favours_the_defect": "most", "chemical_potentials_from_elements_at_0_K_eV": {"O": -2.82, "S": 0.0}, "in_equilibrium_with": ["solid NbS₃ from the Materials Project", "solid Nb₄P₂S₂₁ from the Materials Project", "solid NbO(PO₄) from the Materials Project"]}, "capture_of_a_carrier": {"charge_before": -1, "captures": "electron", "zero_phonon_line_eV": 1.18, "relaxation_energy_eV": 0.83, "mean_phonon_energy_meV": 41, "huang_rhys_factor": null, "classical_barrier_to_nonradiative_capture_eV": 0.04, "emission_peak_if_radiative_eV": null, "emission_width_at_300_K_eV": null}}, "ground_state": {"method": "r²SCAN+rVV10", "program": "our DFT code", "energy_above_hull_meV_per_atom": 0, "magnetic_order": "none"}, "notes_on_the_results": {"notes": ["Aligned by the mean electrostatic potential, HSE06's valence-band top lies 0.38 eV below r²SCAN+rVV10's, and its conduction-band bottom 0.32 eV above r²SCAN+rVV10's, whose gap is 1.65 eV with the supercell's settings. Unless it is said below, a deep level stays put while those edges move, so its depth changes by that edge's shift.", "The level (0/−2) takes more than one electron at once (negative U), and there the charge −1 lies 0.11 eV higher.", "At a charge of 0, it has 1 P at 1.55 Å, where S had 1 P at 2.02 Å, and lies 0.5 Å off the site. At a charge of −2, it has 1 P at 1.56 Å, where S had 1 P at 2.02 Å, and lies 0.8 Å off the site, and one S atom has moved 1.2 Å towards the defect's site.", "At a charge of −1 the defect can capture an electron from the conduction-band bottom, which frees 1.18 eV. The atoms then move, by 10.0 amu^½ Å in mass-weighted distance, and give 0.83 eV to phonons, so the emission peaks at 0.35 eV. Of that relaxation, 0.03 eV is the correction for the cell's size, mostly for the ions' polarisation beyond it. The motion and its forces are only those within the cell. By the forces that set off that motion, the phonons' mean energy is 41 meV, and so the Huang–Rhys factor is 20. That makes the band 0.44 eV wide at half its height in the cold, and 0.54 eV at 300 K. The two states' parabolas cross 0.04 eV up, which is the classical barrier to capture without light. Any error in HSE06's gap passes into these energies. This capture is at the level (−1/−2), 1.18 eV above the valence-band top and 1.18 eV below the conduction-band bottom. That isn't among the levels above, since the state at a charge of −1 misses being stable by 0.11 eV where it comes nearest. In that state, with one unpaired electron and 77% of the atoms' spin on two S, it has 1 P at 1.56 Å, where S had 1 P at 2.02 Å, and lies 0.5 Å off the site. Stiff modes rule the phonons' mean energy, and far softer ones the atoms' motion, so that Huang–Rhys factor can't be trusted. By these energies so much of what the capture frees goes to phonons that it would hardly give light, so its peak and width are only for information. The electron is taken from its band's edge, though by this method it first traps itself in this crystal, by 0.27 eV, which would lower the zero-phonon line by as much. In our tests in GaN, this method's emission peaks were 0.15 to 0.9 eV too low.", "O₂ is taken as no richer than at 1000 K and 1 bar, and all else is at 0 K. With the Fermi level less than 0.77 eV below the conduction-band bottom its energy is below zero, so it would form until it had pushed the Fermi level back."]}, "run_times": {"this_property": ["Our DFT code, r²SCAN single point (52 atoms, 8 k-points): 29 s on 4 vCPUs (Intel Xeon 6975P-C).", "Our DFT code, r²SCAN single point (52 atoms, 32 k-points): 21 s on 16 vCPUs (AMD EPYC).", "Our DFT code, r²SCAN single point with band energies, 2 runs (52 atoms, 8 k-points): 4 s (bands at 36 k-points) and 5 s (bands at 52 k-points) on one H100 GPU.", "Our DFT code, r²SCAN single point with band energies, 4 runs (52 atoms): from 34 s (16 k-points, bands at 4 k-points) to 1.9 min (8 k-points, bands at 8 k-points) on 4 vCPUs, summing to 4.8 min.", "Our DFT code, HSE06 single point with band energies (52 atoms, 4 k-points, bands at 3 k-points): 6.0 min on 32 vCPUs (AMD EPYC).", "Our DFT code, r²SCAN DFPT Γ-point phonons, permittivity and Born charges with their ground state (52 atoms, 16 k-points, further k-points of its own for the field's response): 8.5 min on 16 vCPUs (AMD EPYC).", "pydefect, finite-size charge corrections, 16 runs: 2 to 3 s each on 4 vCPUs (AMD EPYC), summing to 47 s.", "Its runs, timed or not, include those on the perfect crystal, and any on an element, but not those behind its hull of competing phases."]}}